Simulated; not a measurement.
{"formula": "C4H12Cu3N20", "space_group": "P-1", "property": "magnetic ground state among collinear orders", "method": {"name": "r²SCAN+rVV10", "program": "dft", "known_error": "On insulators without a U in our tests, it told rightly whether a magnet has a net moment or is an antiferromagnet in 124 of 135, missed measured ordered moments by 0.4 μB on average, and gave an order to 9 of 22 that really have none. Its competing phases and elements may have used any of our builds. Put on one zero, their energies agreed within 0.13 meV per atom in nine of ten, but about one magnetic run in fifty ended in another state."}, "notes": ["The moments are spins alone, and a site's is that within a sphere whose radius is about 0.4 of its atom's shortest bond.", "A label such as Cu1 counts that element's sites, in the structure's order.", "r²SCAN makes azides too stable beside N₂. So an azide can seem stable though the real one would release energy by giving off N₂.", "Without a U, the gap in r²SCAN+rVV10 of a compound with moments on an open d shell can be several times too narrow."], "caution": "Some of these results are doubtful; see the notes after them.", "values": {"magnetic_order": "antiferromagnetic", "kind_of_order_is_decided_in_this_method": true, "net_moment_μB_per_formula_unit": 0.0, "site_moments_μB": {"Cu1": [0.59, -0.59], "Cu2": [0.56, -0.56], "Cu3": [0.53, -0.53], "N1": [0.04, -0.04], "N4": [0.05, -0.05], "N6": [0.03, -0.03], "N7": [0.04, -0.04], "N9": [0.05, -0.05], "N12": [0.04, -0.04], "N14": [0.04, -0.04], "N18": [0.04, -0.04]}, "list_of_orders": [{"order": "the ground state's order (spins opposed in all of the Cu2–Cu3 pairs at 3.09 Å, none of the Cu1–Cu2 pairs at 3.23 Å, none of the Cu1–Cu1 pairs at 5.35 Å, all of the Cu1–Cu2 pairs at 7.22 Å and none at 7.26 Å)", "energy_meV_per_magnetic_atom": -2.9}, {"order": "spins opposed in all of the Cu2–Cu3 pairs at 3.09 Å, none of the Cu1–Cu2 pairs at 3.23 Å, none of the Cu1–Cu1 pairs at 5.35 Å, none of the Cu1–Cu2 pairs at 7.22 Å and none at 7.26 Å", "energy_meV_per_magnetic_atom": -2.8}, {"order": "spins opposed in all of the Cu2–Cu3 pairs at 3.09 Å, all of the Cu1–Cu2 pairs at 3.23 Å, none of the Cu1–Cu1 pairs at 5.35 Å, none of the Cu1–Cu2 pairs at 7.22 Å and all at 7.26 Å", "energy_meV_per_magnetic_atom": -1.2}, {"order": "parallel spins", "energy_meV_per_magnetic_atom": 0}]}, "structure": {"cell": {"a": 8.272, "b": 10.148, "c": 10.852, "alpha": 99.62, "beta": 101.45, "gamma": 111.11}, "sites": [["Cu", "2i", 0.0531, 0.2165, 0.2011], ["Cu", "2i", 0.1112, 0.8976, 0.5722], ["Cu", "2i", 0.2703, 0.0758, 0.3841], ["C", "2i", 0.1022, 0.5126, 0.2183], ["C", "2i", 0.2186, 0.6531, 0.8541], ["C", "2i", 0.2848, 0.5165, 0.2809], ["C", "2i", 0.3462, 0.3841, 0.0985], ["N", "2i", 0.038, 0.6219, 0.7718], ["N", "2i", 0.0517, 0.9113, 0.3887], ["N", "2i", 0.0654, 0.1802, 0.704], ["N", "2i", 0.075, 0.8608, 0.0231], ["N", "2i", 0.12, 0.9637, 0.1073], ["N", "2i", 0.136, 0.2384, 0.4378], ["N", "2i", 0.1703, 0.0708, 0.1955], ["N", "2i", 0.1786, 0.265, 0.791], ["N", "2i", 0.1642, 0.9248, 0.7642], ["N", "2i", 0.1994, 0.7108, 0.5346], ["N", "2i", 0.2213, 0.3453, 0.5277], ["N", "2i", 0.2935, 0.3787, 0.2197], ["N", "2i", 0.2981, 0.0141, 0.8471], ["N", "2i", 0.3073, 0.4494, 0.611], ["N", "2i", 0.3384, 0.0648, 0.574], ["N", "2i", 0.3539, 0.7392, 0.5665], ["N", "2i", 0.3684, 0.8762, 0.2956], ["N", "2i", 0.4241, 0.0978, 0.9262], ["N", "2i", 0.4927, 0.2421, 0.4008], ["N", "2i", 0.4883, 0.0945, 0.6407], ["H", "2i", 0.0434, 0.6101, 0.6774], ["H", "2i", 0.0843, 0.5076, 0.1148], ["H", "2i", 0.0872, 0.6102, 0.2645], ["H", "2i", 0.2238, 0.6854, 0.9563], ["H", "2i", 0.2494, 0.5568, 0.8355], ["H", "2i", 0.2451, 0.3974, 0.0267], ["H", "2i", 0.3192, 0.7435, 0.8329], ["H", "2i", 0.3026, 0.5243, 0.3846], ["H", "2i", 0.3552, 0.2819, 0.0587], ["H", "2i", 0.3869, 0.3598, 0.2831], ["H", "2i", 0.3945, 0.6106, 0.2709], ["H", "2i", 0.477, 0.4756, 0.1176]], "relaxed_in": "r²SCAN+rVV10", "starting_structure": "a measured one from the Crystallography Open Database"}, "ground_state": {"method": "r²SCAN+rVV10", "program": "dft", "energy_above_hull_meV_per_atom": 400}, "notes_on_the_results": {"notes": ["By their coarse meshes of k-points, the list's energies can be several meV off.", "The crystal's relaxation moved far from the starting structure.", "Its volume ends 7% smaller than in the measured structure from which it began. The calculation leaves out thermal and zero-point expansion.", "Spins are opposed in all of the Cu2–Cu3 pairs at 3.12 Å and in none of the Cu1–Cu2 pairs at 3.22 Å.", "This is the lowest state found from 46 collinear starts. The list's distances and energies, per Cu, are from rougher runs with fewer k-points, on the structure relaxed from parallel spins. With the two compared states relaxed and with the full k-points, this state lies 5.2 meV per Cu below parallel spins. The list leaves out further states, from −1.0 up."]}}